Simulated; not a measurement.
{"formula": "Ag2PbSnBr6", "space_group": "R-3", "property": "Mössbauer parameters", "of": {"nucleus": "119Sn"}, "method": {"name": "r²SCAN+rVV10", "program": "dft", "known_error": "In our tests its isomer shifts missed 27 measured ones by 0.12 mm/s on average, and its splittings were typically a quarter off, and too large for tin(II)."}, "notes": ["The parameters are for atoms at rest. Velocities are for the γ ray of 23.87 keV. The splitting has the sign of eQVzz, for the excited level's tabulated quadrupole moment Q of −132 mb (Stone, IAEA, INDC(NDS)-0833, 2021).", "The isomer shift is against CaSnO₃ or SnO₂, from the density at the nucleus by a straight line that is fitted to the measured shifts of 27 sites. How well it ranks similar crystals hasn't been tested.", "Spin–orbit coupling is left out, which can move the gradients at and beside Pb and Sn. In our tests it moved some heavy elements' by next to nothing, and Bi's in Bi₂Se₃ by over half.", "The remaining notes are on the crystal's structure and ground state.", "r²SCAN+rVV10 puts Cu's and Ag's filled d levels too high, so such a compound's gap is typically 1 to 2 eV too narrow, and can close.", "With spin–orbit coupling a gap in r²SCAN+rVV10 is usually too narrow, so it needn't be nearer the real one than the gap without."], "caution": "The crystal's structure or ground state is in some doubt; see the notes after the results.", "values": {"sites": {"Sn": {"isomer_shift_mm_per_s": 4.17, "quadrupole_splitting_mm_per_s": 0.06, "Vzz_1e21_V_per_m2": -0.7, "asymmetry": 0, "Vzz_axis": "along c"}}}, "structure": {"cell": {"a": 7.183, "c": 20.799}, "sites": [["Ag", "6c", 0, 0, 0.3315], ["Pb", "3a", 0, 0, 0], ["Sn", "3b", 0, 0, 0.5], ["Br", "18f", 0.0038, 0.3498, 0.9189]], "relaxed_in": "r²SCAN+rVV10", "starting_structure": "a calculated one from the Alexandria database"}, "ground_state": {"method": "r²SCAN+rVV10", "program": "dft", "energy_above_hull_meV_per_atom": 43, "magnetic_order": "none"}, "notes_on_the_results": {"notes": ["By Löwdin's projections, Sn's valence shell holds 1.95 s and 1.47 p electrons, of which the p orbital along the axis of Vzz holds 0.52 electrons, and the two across it 0.48 each on average. These counts move charge from anions to cations, so they compare only between sites with like neighbours, and to about 0.03 electron. In our tests an imbalance of under 0.2 electron followed the gradient poorly. In a few test crystals an s electron was worth about +3.6 mm/s of shift, and a p electron −0.4.", "The remaining notes are on the crystal's structure and ground state.", "The crystal's relaxation moved far from the starting structure.", "The crystal's relaxation began in space group R3 with 10 atoms in the primitive cell, and ended within 0.03 Å of the higher symmetry of space group R-3."]}, "run_times": {"this_property": ["r²SCAN+rVV10 single point with electric field gradients (10 atoms, 162 k-points): 44 s on 4 vCPUs (Intel Xeon).", "r²SCAN+rVV10 single point (10 atoms, 162 k-points): 48 s on 4 vCPUs (Intel Xeon).", "Together these used 6.1 vCPU-minutes."]}}